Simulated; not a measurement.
{"material": "amorphous SiO₂/largely crystalline HfO₂ with an oxide layer of 75% Tc and 25% Na", "family": "dipole layers between amorphous silica and largely crystalline hafnia", "design": {"dopant": "Na", "codopant": "Tc", "share": 75}, "added_cations_1e14_per_cm2": {"Na": 1.81, "Tc": 5.44}, "method": "Learned potentials made this structure. NEP89 quenched the two films, and PET-MAD relaxed them, and then, with every mass set to 25 u, melted the middle of the stack at 5000 K, held it at 3200 K for 4.5 ps, cooled it to 1400 K in 9 ps and then to 100 K, and relaxed it. r²SCAN at 500 eV (PAW, Γ point, dipole correction) then relaxed it for up to 12 steps, towards 0.12 eV/Å. Atoms tagged 0 stayed where the potentials put them, and those tagged 2 moved as one body. The undoped stacks' and crystalline oxides' values were calculated beforehand in the DFT code, with the same PAW files. A threshold shift is the vacuum step of a blank, which is the same stack with a layer of HfO₂, less this stack's. In trials with Tc alone, no chain of bonds joined the silica to the hafnia in 8 of 11 cells. The shift of such a cell is that of two separate faces with the oxide between them, and not of a bonded gate stack.", "check_against_measurements": "This method missed its check: for six elements, differences between mean shifts were 0.32 V off, where 0.25 was allowed and predicting no change gives 0.44. That supports a large change's direction, and not its size. The other quantities are unchecked. No measured shift was compared for Na. No measured shift was compared for Tc.", "limits": "There is no silicon channel, gate metal or fixed charge, and the layer was put at the interface by hand. The potentials have no explicit long-range electrostatics. PET-MAD's energies favour large dipoles more than r²SCAN's do, so it probably exaggerates differences between layers. The slab's free faces can set its gap. The melt's height is fixed by an assumed volume for each oxide, which the added thickness mostly repeats.", "note": "This is one small glass. Its step scatters from glass to glass by 0.6 to 1.2 V, depending on the layer, so only the mean of many is a prediction. A state's shares are as the DFT code divides it among the atoms, and another division would give other shares.", "zero_of_the_shifts": "The blank only adds HfO₂ to HfO₂, which should shift nothing, yet its vacuum step lies 0.26 ± 0.05 V from that of the stack with no layer, for an unknown cause. So the zero of these shifts is unsure by about that much, and those from the blank were mostly more negative than the measured ones.", "r2SCAN": {"vacuum_step_hafnia_less_silica_eV": 0.855, "slab_gap_eV": 0.289, "highest_filled_state_shares": {"Si": 0.0, "O": 0.96, "Hf": 0.04, "Tc": 0.0, "Na": 0.0}, "lowest_empty_state_shares": {"Si": 0.01, "O": 0.47, "Hf": 0.02, "Tc": 0.5, "Na": 0.0}, "threshold_shift_V": -2.456, "largest_force_left_eV_per_angstrom": 0.539, "dopants": {"Na": {"effective_coordination_number": 4.4, "oxygen_bond_angstrom": 2.381, "share_of_its_oxygens_on_Si": 0.11, "share_of_its_oxygens_on_Hf": 0.22}, "Tc": {"effective_coordination_number": 4.09, "oxygen_bond_angstrom": 1.737, "share_of_its_oxygens_on_Si": 0.15, "share_of_its_oxygens_on_Hf": 0.35}}, "Si_O_Si_bridges": 46, "oxygens_on_one_Si": 4, "O_O_bonds": 0}, "structure_from_the_learned_potentials": {"cell_angstrom": [10.5, 10.5, 31.0], "elements": "Si Si Si Si O Si O O O O O O O O Si O Si O O O O Si Si O Si O Si Si O Si O Si O O Si O O Si Si O Si O O O Si O Si O O O O O O O O Si O O O Si O O O O O O Si O O O Si O O O O Hf Hf Hf O O Hf O Hf O Hf O O Hf O O Hf Hf O O Hf Hf O O Hf Hf O O O O Hf O O Hf O Hf O O Hf O O O O O O O Hf O O O O Hf Hf O O O O O Hf Hf O O O O O O O O Hf Hf O O O O O O Tc O O Tc Tc O O Tc O Tc O O O O Na O O O Tc O O O Na O", "tags": "101101010100101010011001100100000010100100011100110111110010110101011110122222222111122111122121111111221112212121212212111211212211122212122222111111111111111111111111111111", "positions_angstrom": [[6.282, 0.069, 11.026], [0.029, 0.477, 6.041], [5.054, 2.354, 12.021], [1.951, 0.526, 9.662], [0.359, 4.674, 5.402], [8.177, 2.586, 10.907], [9.82, 3.483, 7.424], [7.405, 3.91, 11.447], [0.684, 6.24, 7.612], [6.549, 9.085, 11.607], [0.181, 1.954, 5.39], [3.672, 9.9, 7.693], [10.354, 7.343, 9.968], [10.15, 7.222, 5.413], [4.546, 3.854, 9.365], [7.643, 7.976, 5.491], [10.341, 6.049, 8.991], [6.54, 6.491, 7.289], [8.519, 3.264, 5.121], [5.719, 10.369, 9.511], [3.309, 8.447, 12.502], [5.299, 6.483, 8.301], [2.772, 0.63, 7.092], [3.557, 2.848, 12.401], [7.332, 7.964, 12.433], [7.267, 3.893, 7.343], [9.726, 9.904, 8.562], [2.427, 3.063, 11.266], [4.418, 3.445, 7.792], [9.18, 8.419, 5.917], [9.658, 9.838, 5.242], [4.358, 3.107, 6.222], [4.987, 6.878, 5.21], [2.139, 1.494, 8.32], [10.411, 4.239, 11.437], [1.559, 10.446, 6.25], [5.994, 2.821, 13.234], [0.732, 6.16, 5.982], [6.57, 6.749, 5.701], [4.972, 7.946, 9.029], [3.713, 6.039, 5.873], [9.44, 8.628, 7.536], [3.912, 6.239, 7.477], [5.283, 2.844, 10.439], [4.405, 9.482, 9.083], [6.995, 8.089, 14.008], [8.556, 4.02, 8.298], [9.779, 0.637, 7.486], [5.133, 0.74, 11.95], [9.47, 5.287, 12.24], [2.232, 6.563, 5.48], [7.54, 1.124, 11.156], [5.348, 5.285, 9.4], [8.804, 7.546, 16.123], [8.289, 2.844, 9.342], [9.855, 8.558, 10.915], [7.074, 5.351, 5.05], [8.817, 5.601, 8.621], [9.691, 2.773, 11.476], [9.993, 3.36, 5.813], [0.285, 4.792, 9.951], [1.777, 1.634, 10.841], [3.708, 4.437, 5.525], [0.723, 10.043, 9.249], [3.584, 1.677, 6.133], [1.368, 3.993, 12.104], [7.146, 3.866, 5.719], [3.038, 3.904, 10.014], [3.181, 10.008, 10.072], [8.948, 9.562, 9.949], [7.851, 5.089, 12.44], [5.812, 2.971, 5.488], [7.536, 3.777, 18.456], [0.611, 6.681, 25.897], [7.615, 6.681, 25.89], [4.114, 0.062, 24.419], [5.863, 2.727, 25.52], [7.614, 0.064, 24.421], [5.864, 4.197, 24.127], [9.366, 6.726, 23.934], [9.363, 2.726, 25.526], [8.61, 1.471, 17.677], [5.947, 0.519, 21.087], [7.564, 0.334, 22.31], [9.282, 3.022, 19.123], [5.865, 6.725, 23.934], [9.364, 4.197, 24.136], [9.384, 5.188, 21.423], [2.647, 2.092, 17.467], [4.027, 5.236, 22.301], [6.644, 1.942, 18.146], [7.614, 5.312, 24.417], [7.61, 3.874, 25.947], [7.616, 1.603, 20.012], [0.614, 5.314, 24.422], [5.684, 4.306, 21.769], [4.342, 0.068, 22.258], [9.346, 9.722, 20.45], [7.868, 8.339, 19.742], [2.358, 5.412, 21.149], [0.484, 9.07, 18.584], [0.219, 0.268, 16.735], [2.36, 1.478, 23.937], [2.363, 9.45, 24.136], [9.251, 1.027, 21.578], [0.495, 0.402, 22.307], [1.555, 6.657, 19.868], [0.612, 0.064, 24.423], [5.866, 1.474, 23.937], [0.498, 8.264, 20.396], [2.36, 6.728, 23.939], [9.468, 3.028, 21.185], [4.114, 5.313, 24.418], [2.204, 4.488, 16.088], [4.115, 6.679, 25.892], [3.922, 7.98, 15.272], [9.363, 9.449, 24.131], [4.114, 3.872, 25.945], [5.051, 2.558, 21.069], [5.864, 9.446, 24.13], [6.105, 5.306, 18.293], [0.706, 5.218, 22.221], [7.543, 4.976, 22.198], [0.613, 1.432, 25.898], [6.317, 9.168, 20.468], [3.754, 2.416, 19.379], [2.364, 2.726, 25.523], [8.295, 10.188, 15.324], [7.612, 9.123, 25.947], [0.61, 9.124, 25.948], [6.551, 4.968, 16.176], [5.097, 3.329, 18.109], [2.42, 0.177, 21.788], [2.362, 7.976, 25.524], [4.114, 9.121, 25.946], [0.614, 3.874, 25.95], [9.258, 7.188, 20.842], [7.614, 1.431, 25.896], [1.81, 7.098, 16.746], [4.113, 1.43, 25.892], [2.364, 4.199, 24.134], [9.363, 1.477, 23.94], [5.864, 7.975, 25.52], [9.363, 7.975, 25.52], [7.014, 6.422, 12.041], [0.085, 3.381, 17.424], [1.69, 9.718, 14.326], [1.256, 7.059, 13.667], [8.911, 8.155, 12.15], [2.014, 8.827, 21.413], [7.635, 8.672, 15.632], [0.659, 9.163, 11.705], [6.396, 2.388, 15.861], [1.524, 2.986, 16.496], [1.745, 8.588, 13.093], [1.18, 2.23, 15.037], [5.259, 0.88, 19.094], [6.162, 3.824, 14.914], [6.276, 8.758, 16.633], [9.889, 0.023, 18.153], [8.418, 9.448, 18.034], [7.33, 6.791, 18.655], [4.537, 4.268, 14.754], [7.598, 4.659, 13.974], [0.145, 6.065, 17.807], [5.458, 5.266, 20.126], [9.732, 4.916, 19.511], [2.56, 3.873, 20.04], [3.428, 7.625, 16.858], [10.44, 1.253, 19.386], [3.463, 9.004, 17.816], [4.456, 6.332, 17.536], [2.495, 5.089, 13.886], [2.612, 0.969, 20.072]]}, "structure_after_r2SCAN": {"cell_angstrom": [10.5, 10.5, 31.0], "elements": "Si Si Si Si O Si O O O O O O O O Si O Si O O O O Si Si O Si O Si Si O Si O Si O O Si O O Si Si O Si O O O Si O Si O O O O O O O O Si O O O Si O O O O O O Si O O O Si O O O O Hf Hf Hf O O Hf O Hf O Hf O O Hf O O Hf Hf O O Hf Hf O O Hf Hf O O O O Hf O O Hf O Hf O O Hf O O O O O O O Hf O O O O Hf Hf O O O O O Hf Hf O O O O O O O O Hf Hf O O O O O O Tc O O Tc Tc O O Tc O Tc O O O O Na O O O Tc O O O Na O", "tags": "101101010100101010011001100100000010100100011100110111110010110101011110122222222111122111122121111111221112212121212212111211212211122212122222111111111111111111111111111111", "positions_angstrom": [[6.302, 0.094, 11.069], [0.029, 0.477, 6.041], [5.02, 2.387, 12.063], [1.932, 0.528, 9.656], [0.359, 4.674, 5.402], [8.168, 2.624, 10.936], [9.82, 3.483, 7.424], [7.418, 3.945, 11.505], [0.684, 6.24, 7.612], [6.626, 9.128, 11.655], [0.181, 1.954, 5.39], [3.672, 9.9, 7.693], [10.369, 7.367, 9.947], [10.15, 7.222, 5.413], [4.53, 3.852, 9.376], [7.643, 7.976, 5.491], [10.337, 6.059, 8.999], [6.54, 6.491, 7.289], [8.519, 3.264, 5.121], [5.715, 10.367, 9.559], [3.394, 8.613, 12.431], [5.299, 6.483, 8.301], [2.772, 0.63, 7.092], [3.484, 2.749, 12.376], [7.436, 8.018, 12.475], [7.267, 3.893, 7.343], [9.726, 9.904, 8.562], [2.383, 3.049, 11.257], [4.418, 3.445, 7.792], [9.18, 8.419, 5.917], [9.658, 9.838, 5.242], [4.358, 3.107, 6.222], [4.987, 6.878, 5.21], [2.139, 1.494, 8.32], [10.39, 4.256, 11.478], [1.559, 10.446, 6.25], [5.874, 2.968, 13.282], [0.732, 6.16, 5.982], [6.57, 6.749, 5.701], [4.971, 7.956, 9.017], [3.713, 6.039, 5.873], [9.44, 8.628, 7.536], [3.912, 6.239, 7.477], [5.273, 2.867, 10.466], [4.406, 9.493, 9.098], [7.169, 8.16, 14.059], [8.556, 4.02, 8.298], [9.779, 0.637, 7.486], [5.184, 0.777, 12.009], [9.472, 5.264, 12.356], [2.232, 6.563, 5.48], [7.553, 1.154, 11.154], [5.333, 5.285, 9.396], [8.747, 7.712, 16.325], [8.274, 2.883, 9.367], [9.927, 8.59, 10.914], [7.074, 5.351, 5.05], [8.817, 5.601, 8.621], [9.685, 2.787, 11.49], [9.993, 3.36, 5.813], [0.248, 4.82, 9.989], [1.694, 1.64, 10.809], [3.708, 4.437, 5.525], [0.744, 10.016, 9.198], [3.584, 1.677, 6.133], [1.357, 4.004, 12.102], [7.146, 3.866, 5.719], [3.016, 3.889, 10.007], [3.182, 10.04, 10.07], [8.983, 9.589, 9.965], [7.836, 5.123, 12.522], [5.812, 2.971, 5.488], [7.129, 4.349, 18.269], [0.16, 7.117, 25.996], [7.164, 7.117, 25.989], [3.663, 0.498, 24.518], [5.413, 3.163, 25.619], [7.163, 0.5, 24.52], [5.413, 4.633, 24.226], [8.915, 7.162, 24.033], [8.912, 3.162, 25.626], [7.993, 1.764, 17.912], [5.451, 1.196, 21.242], [7.111, 0.93, 22.39], [8.736, 3.703, 19.321], [5.414, 7.161, 24.033], [8.914, 4.634, 24.235], [8.953, 5.992, 21.574], [2.149, 2.846, 17.758], [3.653, 5.92, 22.418], [6.083, 2.555, 18.284], [7.164, 5.748, 24.516], [7.159, 4.31, 26.046], [7.059, 2.468, 20.156], [0.163, 5.75, 24.522], [5.296, 5.011, 21.894], [3.87, 0.666, 22.358], [8.692, 10.509, 20.41], [7.363, 8.969, 19.772], [1.863, 6.294, 21.522], [0.174, 9.905, 18.959], [-0.136, 1.033, 16.98], [1.91, 1.914, 24.036], [1.912, 9.886, 24.235], [8.774, 1.716, 21.731], [-0.058, 0.635, 22.303], [0.714, 7.479, 20.465], [0.161, 0.5, 24.522], [5.415, 1.91, 24.036], [-0.064, 9.294, 20.863], [1.909, 7.164, 24.038], [8.984, 3.694, 21.371], [3.663, 5.749, 24.517], [1.719, 5.265, 16.489], [3.665, 7.115, 25.992], [3.413, 8.082, 15.061], [8.912, 9.885, 24.23], [3.664, 4.308, 26.044], [4.569, 3.264, 21.318], [5.414, 9.882, 24.229], [5.747, 5.885, 18.291], [0.239, 5.634, 22.396], [7.16, 5.598, 22.345], [0.162, 1.868, 25.997], [5.839, 9.931, 20.408], [3.306, 3.368, 19.654], [1.913, 3.162, 25.622], [8.475, 10.321, 15.265], [7.161, 9.559, 26.046], [0.16, 9.56, 26.047], [6.084, 5.427, 16.029], [4.618, 4.005, 18.168], [1.979, 1.02, 21.939], [1.912, 8.413, 25.623], [3.664, 9.557, 26.046], [0.163, 4.31, 26.049], [8.657, 7.988, 21.048], [7.163, 1.867, 25.996], [1.472, 7.956, 17.06], [3.662, 1.866, 25.991], [1.913, 4.635, 24.233], [8.912, 1.913, 24.039], [5.413, 8.411, 25.619], [8.912, 8.411, 25.619], [7.09, 6.492, 12.054], [-0.477, 3.945, 17.559], [1.684, 9.947, 14.196], [1.262, 7.197, 13.591], [9.01, 8.204, 12.166], [1.811, 9.729, 21.232], [7.706, 8.886, 15.677], [0.763, 9.193, 11.648], [6.012, 2.798, 15.995], [1.06, 3.721, 16.756], [1.852, 8.716, 13.081], [0.918, 3.056, 15.206], [4.667, 1.653, 19.317], [5.85, 4.131, 14.909], [6.228, 9.113, 16.448], [9.456, 0.647, 18.335], [8.275, 9.738, 17.998], [6.888, 7.417, 18.653], [4.218, 4.427, 14.577], [7.447, 4.787, 14.049], [-0.271, 7.032, 18.256], [5.245, 5.792, 20.152], [9.13, 5.599, 19.663], [2.267, 4.995, 20.14], [3.134, 8.21, 16.759], [9.895, 1.965, 19.575], [3.542, 9.746, 17.318], [4.093, 6.968, 17.576], [2.05, 5.063, 14.105], [1.989, 2.139, 20.422]]}, "run_times": ["melt and quench of 2 cells with the learned potential PET-MAD, 64 runs (174 atoms): 2,402 to 5,936 s each on 4 vCPUs (AMD EPYC, Intel Xeon).", "r²SCAN relaxation, 128 runs (174 atoms): 200 to 1,229 s each on 16 vCPUs (AMD EPYC, Intel Xeon).", "HSE06 single point, 3 runs (174 atoms): 1,116 to 1,695 s each on 16 vCPUs (Intel Xeon)."]}